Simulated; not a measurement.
{"formula": "Sr2LaTaN4", "space_group": "Pmn2_1", "property": "large polarons", "method": {"name": "r²SCAN, by Fröhlich's model and Feynman's solution of it, from the band masses, the Born charges and the vibrations at Γ", "program": "dft", "known_error": "In our tests on six simple semiconductors and halides, the electrons' coupling lay within 20% of the value that follows from measurements in five (listed by Devreese, arXiv:cond-mat/0004497) and was half of it in CuCl (whose measured phonon we took from memory), and holes, edges of d or f bands and compounds of Pb, Bi or Po weren't tested."}, "notes": ["Spin–orbit coupling is left out. Where an edge is made of the levels of Ta, other than s levels, it can change that carrier's mass severalfold, and the other values change with the mass.", "Masses are in electron masses, at the polar phonons' energy from each band edge, and α is the Fröhlich coupling. The model leaves out short-range forces, which can trap a carrier whatever its α.", "Here k is in the reciprocal vectors of the cell that is given.", "The remaining notes are on the crystal's structure and ground state.", "The gap in r²SCAN is typically 20 to 30% too narrow, by our tests."], "values": {"electron_frohlich_coupling": 1.87, "electron_polaron_binding_meV": 106, "electron_polaron_mass_m_e": 1.5, "hole_frohlich_coupling": null, "hole_polaron_binding_meV": null, "hole_polaron_mass_m_e": null, "mean_longitudinal_polar_phonon_meV": 55}, "structure": {"cell": {"a": 7.745, "b": 7.073, "c": 5.701}, "sites": [["Sr", "4b", 0.2449, 0.167, 0], ["La", "2a", 0, 0.3609, 0.4941], ["Ta", "2a", 0, 0.6735, 0.9721], ["N", "2a", 0, 0.405, 0.0621], ["N", "2a", 0, 0.6662, 0.6345], ["N", "4b", 0.2183, 0.8053, 0.0495]], "relaxed_in": "r²SCAN", "starting_structure": "a calculated one from the Alexandria database"}, "ground_state": {"method": "r²SCAN", "program": "dft", "energy_above_hull_meV_per_atom": 18, "magnetic_order": "none"}, "notes_on_the_results": {"notes": ["ε∞ is 5.32 and ε₀ is 13.2, and 1/ε∞ − 1/ε₀, as a mean over directions, is 0.111. The longitudinal polar modes that screen most lie between 24 and 88 meV. One mean stands for them only roughly.", "Electrons, at the zone-boundary point k = (0, 0.5, 0): the conductivity mass is 1.0, and α uses ⟨√m⟩² = 1.1. Summed over the polar modes, α is 1.87, and with a mean phonon of 55 meV the length √(ħ/2mω) is 8.0 Å. The polaron is bound by 106 meV, and its mass is 1.5. Another valley at Γ, 0.06 eV further from the gap, is left out.", "Holes, at Γ: the conductivity mass is 2.1, and α uses ⟨√m⟩² = 2.9. Summed over the polar modes, α is 3.01, and with a mean phonon of 55 meV the length √(ħ/2mω) is 4.9 Å. The polaron is bound by 173 meV, and its mass is 5.6. With the band's anisotropy, the coupling is taken to add to the polaron's mass as α = 4.13 would in a round band. By direction and band, the masses run from about 1.3 to 31 or more, so one mass stands for them only roughly. So heavy a carrier, with so short a length, may really be a small polaron, which this model doesn't describe. None of these numbers for the holes counts as a value, since in r²SCAN another valley at the zone-boundary point k = (0, 0.5, 0), or a flat stretch of the band, lies within 0.05 eV of their edge, and the model leaves that out."]}, "run_times": {"this_property": ["r²SCAN DFPT Γ-point phonons, permittivity and Born charges with their ground state (16 atoms, 48 k-points, further k-points of its own for the field's response): 42 s on 16 vCPUs (AMD EPYC).", "r²SCAN single point with band energies, 2 runs (16 atoms, 36 k-points, bands at 56 k-points): 12 to 51 s each on 16 vCPUs (AMD EPYC).", "r²SCAN single point with band energies, 4 runs (16 atoms, 36 k-points, bands at 4 k-points): 7 to 17 s each on 4 vCPUs, summing to 53 s.", "Together these used 32 vCPU-minutes."]}}